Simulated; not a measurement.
{"formula": "KInVCl6", "space_group": "P-31c", "property": "electric field gradients and quadrupole couplings", "method": {"name": "r²SCAN+U+rVV10 (U = 1 eV on V)", "program": "dft", "known_error": "In our tests on 74 crystals, none a known magnet or with a U, 83 quadrupole couplings lay typically 10% from the measured ones, but small ones can be far off, and in four salts with nearly degenerate d orbitals Fe's Mössbauer splittings were mostly 1.6 to 3 times too large."}, "notes": ["The gradients are for atoms at rest. Vzz is the tensor's principal value of largest size. A coupling is the size of eQVzz/h, for the isotope's tabulated quadrupole moment Q (Stone, IAEA, INDC(NDS)-0833, 2021).", "Spin–orbit coupling is left out, which can move the gradients at and beside In. In our tests it moved some heavy elements' by next to nothing, and Bi's in Bi₂Se₃ by over half.", "The gradients are those of the magnetic state, whose order, uneven filling of the orbitals or slight distortion can give a site a gradient or an asymmetry that the structure's symmetry forbids. Where it makes a site's atoms differ, the largest is given. An NQR line leaves out the hyperfine field of that order, which would split it.", "The remaining notes are on the crystal's structure and ground state.", "In our tests on five chlorides and bromides, the gap in r²SCAN with a U was up to 1.5 eV too narrow.", "r²SCAN+U+rVV10 can choose the wrong magnetic order, or give one to a crystal that really has none."], "caution": "Some of these results are doubtful; see the notes after them.", "values": {"sites": {"K": {"Vzz_1e21_V_per_m2": -0.95, "asymmetry": 0.0, "isotope": "39K", "quadrupole_coupling_size_MHz": 1.38, "highest_NQR_line_MHz": 0.69}, "In": {"Vzz_1e21_V_per_m2": 0.93, "asymmetry": 0.03, "isotope": "115In", "quadrupole_coupling_size_MHz": 17.4, "highest_NQR_line_MHz": 2.9}, "V": {"Vzz_1e21_V_per_m2": 0.26, "asymmetry": 0.06, "isotope": "51V", "quadrupole_coupling_size_MHz": 0.321, "highest_NQR_line_MHz": 0.069}, "Cl": {"Vzz_1e21_V_per_m2": -9.52, "asymmetry": 0.94, "Vzz_axis": "at 90° to its shortest bond (to V)", "isotope": "35Cl", "quadrupole_coupling_size_MHz": 18.8, "highest_NQR_line_MHz": 10.7}}}, "structure": {"cell": {"a": 6.502, "c": 13.467}, "sites": [["K", "2b", 0, 0, 0], ["In", "2c", "1/3", "2/3", 0.25], ["V", "2d", "2/3", "1/3", 0.25], ["Cl", "12i", 0.0047, 0.3689, 0.6442]], "relaxed_in": "r²SCAN+U+rVV10 (U = 1 eV on V)", "starting_structure": "a calculated one from the Alexandria database"}, "ground_state": {"method": "r²SCAN+U+rVV10", "program": "dft", "energy_above_hull_meV_per_atom": 0, "magnetic_order": "antiferromagnetic"}, "notes_on_the_results": {"notes": ["By Löwdin's projections, Cl's p orbital along the axis of Vzz holds 1.95 electrons, and the two across it 1.79 each on average. These counts move charge from anions to cations, so they compare only between sites with like neighbours, and to about 0.03 electron. In our tests an imbalance of under 0.2 electron followed the gradient poorly.", "Where the asymmetry is near 1, Vzz's sign and axis say little."]}, "run_times": {"this_property": ["r²SCAN+U+rVV10 single point with electric field gradients (36 atoms, 54 k-points, spin-polarised): 79 s on 16 vCPUs (Intel Xeon).", "r²SCAN+U+rVV10 single point (36 atoms, 54 k-points, spin-polarised): 64 s on 16 vCPUs (AMD EPYC).", "Together these used 38 vCPU-minutes."]}}